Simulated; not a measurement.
{"formula": "U2Mo3Si4", "space_group": "P2_1/c", "property": "surface energy and work function", "of": {"face": "(0 1 0)", "termination": "UMo, with Si at 0.22 Å beneath it as cut"}, "method": {"name": "r²SCAN on a slab", "program": "dft", "known_error": "In our r²SCAN tests on four faces of Fe and Ni, work functions were 0.25 to 1.0 eV too low, and Fe's mean surface energy matched measurement; other magnets' are untested."}, "notes": ["The slab was started in the crystal's magnetic order, and no other was tried at the face.", "Its f electrons can settle in other orbitals than the crystal's, which isn't checked directly. In our tests that moved a metal's surface energy by about 0.1 J/m², and made an oxide's far too high.", "The surface stress is rough: in our test on one face of a metal, it went from 0.8 to 1.9 N/m with the mesh and the thickness.", "The moments are sizes, for each element's outermost atoms, however deep those lie. Each is within a sphere whose radius is about 0.4 of its atom's shortest bond, so a change in that bond at the face changes the value by that alone.", "The cut breaks 13.7 Mo–Si (2.53 to 2.70 Å), 13.7 U–Si (2.83 to 2.93 Å), 9.1 U–Mo (3.24 to 3.27 Å), 4.6 Mo–Mo (3.06 Å) and 4.6 U–U (3.56 Å) bonds per nm², for the two new faces together.", "The slab is bare and stoichiometric. A learned potential (PET-OMat) chose its cut and starting positions, from which r²SCAN relaxed it. A reconstruction may have been missed, and no other thickness was tried.", "The values leave out spin–orbit coupling.", "The remaining notes are on the crystal's structure and ground state.", "A partly filled 5f shell has several states in r²SCAN, and a calculation can end in one that is up to 0.1 eV per atom above the lowest, with another gap and another ranking of the magnetic orders. In our tests, r²SCAN's volumes for metals with moments on uranium ran from 4% too small to 7% too large.", "DFT can miss strong correlation in the 5f bands of uranium, so the real states at the Fermi level may be quite different.", "r²SCAN can give a metal moments that are too large, or that the real one lacks, and can choose the wrong order."], "caution": "The crystal's structure or ground state is in some doubt; see the notes after the results.", "structure": {"cell": {"a": 6.901, "b": 6.935, "c": 6.729, "beta": 109.41}, "sites": [["U", "4e", 0.3116, 0.1659, 0.4412], ["Mo", "2a", 0, 0, 0], ["Mo", "4e", 0.2569, 0.6648, 0.2464], ["Si", "4e", 0.0036, 0.6332, 0.8689], ["Si", "4e", 0.4079, 0.5435, 0.6265]], "relaxed_in": "r²SCAN", "starting_structure": "a calculated one from the Materials Project", "slab": {"atoms": 36, "thickness_A": 13.9, "surface_cell": {"a": 6.73, "b": 6.9, "gamma": 109.4}}}, "values": {"surface_energy_J_per_m2": 2.06, "work_function_eV": 3.09, "tensile_surface_stress_averaged_over_directions_N_per_m": 2.1, "outer_atoms_move_out_from_slab_middle_A": {"Mo": -0.38, "U": 0.14}, "moment_within_spheres_of_topmost_atoms_μB": {"U": 2.53, "Mo": 0.01}, "their_moment_within_spheres_in_the_crystal_μB": {"U": 1.97, "Mo": 0.14}}, "ground_state": {"method": "r²SCAN", "program": "dft", "energy_above_hull_meV_per_atom": 0, "magnetic_order": "ferromagnetic"}, "notes_on_the_results": {"notes": ["The remaining notes are on the crystal's structure and ground state.", "The ground state's moments on uranium are the spins alone, without the orbital moments that spin–orbit coupling brings. The real moments on uranium, and their order, may be quite different, and in many such metals they vanish."]}, "run_times": {"this_property": ["The learned potential PET-OMat, first guess at the structure, which DFT may not use (18 atoms): 15 s on 4 vCPUs (AMD EPYC).", "The learned potential PET-OMat, screening and relaxations of candidate slabs, 3 runs (at most 96 atoms): from 48 s (1 face) to 3.7 min (15 faces) on 16 vCPUs (AMD EPYC), summing to 5.8 min.", "r²SCAN relaxation in a fixed cell, 5 runs (spin-polarised, cell with vacuum): from 4.4 min to 12 min (both of those: 36 atoms, 36 k-points, 6 steps) on 16 vCPUs (Intel Xeon), summing to 38 min.", "r²SCAN single point, 9 runs (spin-polarised): from 1.7 min (18 atoms, 720 k-points) to 11 min (72 atoms, 32 k-points, cell with vacuum) on 16 vCPUs (Intel Xeon), summing to 49 min.", "Together these used 25 vCPU-hours.", "These runs were for 5 cuts of its faces together."]}}